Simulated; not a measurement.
{"formula": "Cs2AgBiBr6", "space_group": "Fm-3m", "property": "the optical frequencies, with the atoms that move in each", "method": {"name": "lattice dynamics at Γ, starting from the crystal as relaxed in vdW-DF-cx", "program": "VASP 6.6.1", "run_in": "vdW-DF-cx", "as_run": ["VASP calculated the vibrations at Γ from displacements in vdW-DF-cx, for the relaxed crystal."], "in_general": "The harmonic frequencies at the zone centre of the primitive cell are calculated in the ground state's own method and magnetic order, for a metal or an insulator. They leave out the longitudinal shift, anharmonicity and the rest of the zone, so they can't show that a crystal is stable. Against 15 or more crystals' measurements, r²SCAN's and HSE06's highest frequency was typically 2 or 3% off, more if soft. Our DFT code gives the force constants, or VASP the forces on displaced atoms, from which our own scripts take them. The scripts impose the crystal's symmetry and the acoustic sum rule, and find the modes."}, "notes": ["VASP calculated the vibrations at Γ from displacements in vdW-DF-cx, for the relaxed crystal."], "caution": "Some of these results are doubtful; see the notes after them.", "values": {"lowest_optical_vibration_at_Γ_in_cm⁻¹": -16, "highest_vibration_at_Γ_without_the_longitudinal_shift_in_cm⁻¹": 175}, "structure": {"cell": {"a": 11.234}, "sites": [["Cs", "8c", 0.25, 0.25, 0.25], ["Ag", "4a", 0, 0, 0], ["Bi", "4b", 0.5, 0.5, 0.5], ["Br", "24e", 0.2465, 0, 0]], "relaxed_in": "vdW-DF-cx", "starting_structure": "a calculated one from the Materials Project"}, "notes_on_the_results": {"notes": ["Optical vibrations at Γ in cm⁻¹, each with the element that has the largest share of its kinetic energy: 16i (×3, 100% Br), 34 (×3, 99% Cs), 35 (×3, 70% Cs), 42 (×3, 100% Br), 51 (×3, 68% Br), 65 (×3, 99% Br), 101 (×3, 60% Ag), 135 (×2, 100% Br), 147 (×3, 72% Br), 175 (100% Br). In a polar crystal these are the transverse frequencies.", "The lowest frequency is too near zero to tell whether the crystal would distort, since for such a vibration a real one under 20 cm⁻¹ can't be told from an imaginary one.", "With an imaginary vibration, no element's frequency in step with its copies is given, nor the root mean square of all."], "on_the_method": {"caveats": ["The lowest frequency is too near zero to tell whether the crystal would distort, since for such a vibration a real one under 20 cm⁻¹ can't be told from an imaginary one."]}}, "run_times": {"this_calculation": ["VASP, vdW-DF-cx forces in one displaced cell for Γ phonons, 6 runs (10 atoms, 4×4×4 k-mesh): 90 s to 2.8 min each on 16 vCPUs (AMD EPYC), summing to 12 min."]}}